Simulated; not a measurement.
{"formula": "FeIr4CuGa2", "space_group": "P4/mmm", "property": "Mössbauer parameters", "of": {"nucleus": "193Ir"}, "method": {"name": "r²SCAN", "program": "dft", "known_error": "These runs use the DFT code's usual PAW data, as the ground state did."}, "notes": ["The hyperfine field rests on the calculated magnetic order, leaves out its orbital and dipolar parts, which can be as large, and isn't given as a value. It has hardly been tested at this nucleus, and may be several times off.", "Spin–orbit coupling is left out, which can move the gradients at and beside Ir. In our tests it moved some heavy elements' by next to nothing, and Bi's in Bi₂Se₃ by over half.", "The gradients are those of the magnetic state, whose order, uneven filling of the orbitals or slight distortion can give a site a gradient or an asymmetry that the structure's symmetry forbids.", "The remaining notes are on the crystal's structure and ground state.", "r²SCAN puts the magnetic metals Cr, Fe and Co too low in energy beside many of their compounds, so one that has been made can seem unstable, most of all where that element is among its competing phases.", "r²SCAN can give a metal moments that are too large, or that the real one lacks, and can choose the wrong order."], "structure": {"cell": {"a": 4.24, "c": 5.994}, "sites": [["Fe", "1a", 0, 0, 0], ["Ir", "4i", 0, 0.5, 0.2495], ["Cu", "1d", 0.5, 0.5, 0.5], ["Ga", "1b", 0, 0, 0.5], ["Ga", "1c", 0.5, 0.5, 0]], "relaxed_in": "r²SCAN", "starting_structure": "a calculated one from the Open Quantum Materials Database"}, "values": {"sites": {"Ir": {"isomer_shift_mm_per_s": -0.97, "quadrupole_splitting_mm_per_s": 0.41, "Vzz_1e21_V_per_m2": 2.59, "asymmetry": 0.39, "Vzz_axis": "at right angles to c", "contact_hyperfine_field_T": null}}}, "ground_state": {"method": "r²SCAN", "program": "dft", "energy_above_hull_meV_per_atom": 13, "magnetic_order": "ferromagnetic"}, "notes_on_the_results": {"notes": ["The parameters are for atoms at rest. Velocities are for the γ ray of 73 keV. The splitting has the sign of eQVzz, for the ground level's tabulated quadrupole moment Q of +751 mb (Stone, IAEA, INDC(NDS)-0833, 2021).", "At Ir the calculation gives a contact hyperfine field of −48.5 T, counted as positive along the crystal's net spin moment.", "By Löwdin's projections in the DFT code, Ir's d orbitals hold 8.16 electrons, and dxy + dx²−y² − (dxz + dyz)/2 − dz² is +0.04, with z along the axis of Vzz. These counts move charge from anions to cations, so they compare only between sites with like neighbours, and to about 0.03 electron. A positive imbalance makes Vzz more positive, but uneven p orbitals, which aren't counted, often outweigh it.", "The isomer shift is against Ir metal, from the density at the nucleus by a straight line that is fitted to the measured shifts of 7 sites. So few sites make the known error itself unsure, and five of them are complex ions, which we calculated in salts of our own choice."]}, "run_times": {"this_property": ["r²SCAN single point with electric field gradients (8 atoms, 3,528 k-points, spin-polarised): 24 s on 16 vCPUs (AMD EPYC).", "r²SCAN single point with electric field gradients on a coarser k-mesh as a check (8 atoms, 1,694 k-points, spin-polarised): 88 s on 4 vCPUs (Intel Xeon).", "r²SCAN single point (8 atoms, 784 k-points, spin-polarised): 70 s on 4 vCPUs (AMD EPYC).", "Together these used 17 vCPU-minutes."]}}